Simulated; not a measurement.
{"formula": "BaPd2As2", "space_group": "P4/mmm", "property": "electron–phonon coupling and superconductivity", "method": {"name": "Harmonic phonons and their coupling to the electrons by linear response in r²SCAN, without spin–orbit coupling, and then the isotropic Eliashberg equations, with an assumed μ* of 0.13, the conventional value (arXiv:cond-mat/9604124), which we take at the phonons' root mean square energy", "program": "dft", "known_error": "In our tests on 39 superconductors it gave 0.3 to 5.5 times the measured transition temperature, and typically 1.3 times, on 20 its λ was typically 1.5 times the value inferred from experiment, and a few metals that hardly superconduct, or don't, got transitions of up to 12 K."}, "notes": ["The mesh of phonons stands for a supercell 12 Å wide. The electrons' smearing of 0.4 eV, with which the phonons were calculated, can hide a weak charge-density wave. For the sums over the Fermi surface, the phonons and their coupling were interpolated onto a much denser mesh.", "Our own script gets the gap at 0 K, which is Δ and not 2Δ, from the isotropic transition by Mitrović's fit, the coherence length from that gap, and the penetration depth from λ and the plasma energy, as means over directions for a crystal without defects."], "caution": "Some of these results are doubtful; see the notes after them.", "values": {"electron_phonon_coupling_lambda": 0.43, "lambda_by_the_element_that_moves": {"Ba": 0.07, "Pd": 0.22, "As": 0.14}, "three_lowest_branches_share_of_lambda_percent": 42, "most_strongly_coupled_share_of_the_zone_that_gives_half_of_lambda_percent": 39, "superconducting_temperature_K": 0.3, "superconducting_temperature_at_other_mu_star_K": {"0.10": 0.61, "0.16": 0.12}, "superconducting_temperature_anisotropic_K": 0.36, "superconducting_temperature_by_mcmillans_formula_K": 0.35, "superconducting_temperature_by_allen_and_dynes_formula_K": 0.35, "superconducting_gap_meV": 0.045, "london_penetration_depth_nm": 56, "coherence_length_nm": 2600, "sommerfeld_coefficient_with_phonon_enhancement_mJ_per_K2_per_mol_of_formula_units": 4.1, "states_of_both_spins_at_fermi_level_per_eV_per_atom": 0.24, "plasma_energy_eV": 4.2, "root_mean_square_fermi_speed_1e6_m_per_s": 0.79, "coupling_weighted_logarithmic_mean_phonon_energy_meV": 9.5, "coupling_weighted_root_mean_square_phonon_energy_meV": 13, "lambda_times_mean_square_phonon_energy_meV2": 70, "phonon_energy_below_which_half_of_lambda_lies_meV": 8.7, "highest_phonon_energy_meV": 29}, "measured": ["The measured Sommerfeld coefficient is 4.79 mJ/K² per mole of formula units, from 0.45 to 5 K, from the heat capacity, on a single crystal (Anand et al., arXiv:1304.7148, 2013).", "A measured coefficient includes the enhancement of the electrons' mass by phonons and by spin fluctuations.", "Measured: Sommerfeld coefficient 0.958 mJ/(K² mol of atoms) (from 0.45 to 5 K, from the heat capacity, on a single crystal).", "Measured on BaPd2As2 (I4/mmm): superconducting temperature 3.85 K (by resistivity and magnetic susceptibility, on a single crystal)."], "structure": {"cell": {"a": 4.376, "c": 5.822}, "sites": [["Ba", "1a", 0, 0, 0], ["Pd", "2e", 0, 0.5, 0.5], ["As", "2h", 0.5, 0.5, 0.2729]], "relaxed_in": "r²SCAN", "starting_structure": "a calculated one from the Materials Project"}, "ground_state": {"method": "r²SCAN", "program": "dft", "energy_above_hull_meV_per_atom": 0, "magnetic_order": "none"}, "notes_on_the_results": {"notes": ["The anisotropic transition temperature is from equations that let the gap vary over the Fermi surface, and follow the density of states away from the Fermi level. At a quarter of that temperature, the middle 90% of the states at the Fermi level have gaps of 0.025 to 0.070 meV, a spread of 88% of their mean. With a transition under 1 K, that spread is unsure, and isn't among the values.", "With an eighth of the points on the mesh for the Fermi surface, λ comes out 2% lower, and the transition within 0.1 K. The full mesh's density of states is within 3% of the converged one. The phonons' own mesh wasn't refined. At q = (0.5, 0, 0), q = (0.5, 0, 0.5), q = (0.5, 0.5, 0) and q = (0.5, 0.5, 0.5) in the reciprocal axes of the cell that is given, where a distortion would double the primitive cell, the phonons are merely interpolated, so an instability there could be missed."]}, "run_times": {"this_property": ["r²SCAN single point, 2 runs (5 atoms): 6 s (96 k-points) and 12 s (768 k-points) on 4 vCPUs (AMD EPYC).", "r²SCAN relaxation (5 atoms, 360 k-points, 2 steps): 13 s on 4 vCPUs (AMD EPYC).", "r²SCAN DFPT electron–phonon coupling with its ground state, Boltzmann resistivity and Eliashberg equations (5 atoms, 486 k-points, 18-point q-mesh, 9,216-point fine k- and q-mesh): 3.8 min on 60 vCPUs (Intel Xeon).", "Together these used 3.8 vCPU-hours."]}}